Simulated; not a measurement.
{"step": "Ni(cyclo[CCHCHCHCH])(NO)* → Ni(NO)* + cyclo[CCHCHCHCH]*", "face": "NiAl(100)", "about": "Part of a network of reactions for the thermal atomic layer deposition of NiAl on itself. The slab was cut from the crystal at rev-vdW-DF2's lattice (a = 2.881 Å), and is 8.6 Å thick, with its lowest 57% of atoms held and Al outermost. In rev-vdW-DF2 its surface energy is 26% above that of the lowest face that was tried, (110), at chemical potentials midway between those of the film's equilibria with its two neighbouring solids. In rev-vdW-DF2's tests of this slab with Cl, CO and an adatom, a finer k-mesh than the energies' moved an energy of adsorption by up to 0.02 eV (1.4%), a wider cell (where the site was the same) by 0.007 eV (0.4%), and more held layers by 0.03 eV (1.9%), where the percentages are of those energies' mean size.", "method": "Plane-wave PAW DFT in our DFT code. rev-vdW-DF2 made the structures and vibrations, from starts that learned potentials proposed, and r²SCAN+rVV10, optB88-vdW and RPBE are single points on those structures. optB88-vdW is close kin to rev-vdW-DF2, so their agreement shows little, and RPBE has no dispersion, so it binds large fragments too weakly. A star marks what is adsorbed. Each fragment is alone in its cell on a clean face, where a film that grows is crowded and rough. Energies are electronic, with no zero-point energy unless they say so. The slab is Al48Ni36, with its lowest 48 atoms held, in a cell of 1.00 nm² by 25 Å, with a dipole correction. Its k-mesh is 2×2 shifted for structures and 3×3 shifted for energies, which are extrapolated from a Gaussian smearing of 0.2 eV. Each energy had a search for lower electronic states. rev-vdW-DF2's also tested for a magnet, and the other methods have spin only where it found one. Wavenumbers are with the slab held still, so by the reduced mass the stretch of a bond to one of its atoms is too low, by up to about half where that atom is much the lighter. Reactants and products are each at their lowest found, and apart, from runs that aren't among those timed here. Atoms count as bonded within 1.22 times the sum of their covalent radii plus 0.1 Å, and hollows of different stacking aren't told apart.", "search": "The learned potential PET-MAD began 32 scans, and refined the lowest, which it also tried at 24 other places. Another learned potential climbed from 32 copies of the lowest tops. DFT tried 4 of the lowest paths, and a lower one may exist. Moves between sites and conformers are taken to be faster than the step. One calculator jumped between all these structures, which is the likely cause of any warning on its trajectory's energy.", "known_errors": ["Against 15 barriers of small molecules on Ru, Rh, Ir and NiAl, derived from measurements (three are those of functionals that match molecular beams, one of them RPBE), the mean absolute error was 0.41 eV (46% of the mean size) in rev-vdW-DF2, 0.50 (55%) in r²SCAN+rVV10, 0.35 (39%) in optB88-vdW and 0.16 (18%) in RPBE. On average rev-vdW-DF2 put the 7 from the gas 0.56 eV (77%) too low, the 5 splittings on the surface 0.29 eV (31%) too low and the 3 recombinations 0.28 eV (22%) too high. In rev-vdW-DF2, 29 differences between them of over 0.2 eV (0.87 on average) were 58% off, and 86% had the right sign. So rev-vdW-DF2 missed our pass mark (0.2 eV and 25%, with differences under 50% off and 85% right in sign). RPBE met it. Trends between faces are barely tested. No measured case had a halogen, a precursor or a large ligand, or was on Mo or a silicide.", "In all 26 whole reactions that were checked against tabulated enthalpies (of metal halides, carbonyls and RuO₄), all four methods put the way from the gaseous precursor to the film too far uphill, by a mean 1.6 to 1.9 eV a molecule (47% to 57% of the mean size). Their spread doesn't show this error, and how it's shared among the steps is unknown.", "A random 162 steps were searched again on PET-MAD alone, about three times as hard and from another seed. In rev-vdW-DF2 its top was over 0.1 eV lower (about 14% of a typical barrier) in 24, and that much higher in 11. Only 10 of the lower ones were converged saddles that lead to the products, and those were at most 0.5 eV lower.", "As a test of the program alone, VASP made r²SCAN+rVV10 single points on the same structures for 1099 steps of smaller fragments without spin. Its barriers differed from our DFT code's by a mean 0.004 eV (0.6% of their mean size), and by at most 0.03."], "outcome": "The top is a saddle that was converged on DFT's forces, with a negative curvature along its mode. DFT relaxations from its two sides gave the structures before and after it. Those could stop at 0.05 eV/Å, so either may be a shelf and no true minimum.", "top_above_the_reactants_eV": {"rev-vdW-DF2": 0.8, "r²SCAN+rVV10": 0.93, "optB88-vdW": 0.79, "RPBE": 0.8, "range": "0.14 eV, 17% of their mean size (0.14 eV without RPBE)"}, "reaction_energy_eV": {"rev-vdW-DF2": 0.16, "r²SCAN+rVV10": 0.26, "optB88-vdW": 0.26, "RPBE": -0.25, "range": "0.51 eV, 219% of their mean size (0.10 eV without RPBE)", "signs": "differ, but only by RPBE's"}, "rates": {"about": "By transition-state theory, at kT/h over the highest in free energy of the top and the two sides, with no tunnelling, diffusion or count of equivalent paths. Where two fragments meet, a constant is per site, and is to be multiplied by both coverages. The adsorbate's atoms vibrate harmonically on a rigid slab, with imaginary modes and those under 50 cm⁻¹ raised to that, which understates the entropy of what is loosely bound.", "°C": [200, 300, 400], "forward": {"rev-vdW-DF2_zero_point_change_to_the_top_eV": -0.03, "rev-vdW-DF2_prefactor_over_the_top_at_300_°C_per_s": "5.1e+12", "log10_rate_constant_per_s": {"rev-vdW-DF2": [4.4, 5.9, 7.0], "r²SCAN+rVV10": [3.0, 4.7, 5.9], "optB88-vdW": [4.6, 6.0, 7.1], "RPBE": [4.5, 5.9, 7.0], "range": [1.6, 1.3, 1.2], "range_without_RPBE": [1.6, 1.3, 1.2]}}, "backward": {"rev-vdW-DF2_zero_point_change_to_the_top_eV": -0.06, "rev-vdW-DF2_prefactor_over_the_top_at_300_°C_per_s": "5.2e+11", "log10_rate_constant_per_s": {"rev-vdW-DF2": [5.5, 6.6, 7.4], "r²SCAN+rVV10": [5.1, 6.3, 7.1], "optB88-vdW": [6.7, 7.6, 8.2], "RPBE": [1.2, 3.0, 4.3], "range": [5.5, 4.6, 3.9], "range_without_RPBE": [1.6, 1.3, 1.1]}}}, "in_rev-vdW-DF2": {"apart": {"Ni(cyclo[CCHCHCHCH])(NO)*": "Ni to 3 Al; C to 1 Al (×3); N to 1 Al; O to 1 Al", "Ni(NO)*": "Ni to 4 Al and 1 Ni", "cyclo[CCHCHCHCH]*": "C to 1 Al (×3)"}, "along_the_path": {"before": {"eV_against_the_top_on_the_structures_mesh": -0.25, "parting_Ni1–C2_Å": 1.94, "bonded": "Ni to 3 Al; C to 1 Al (×3); N to 1 Al; O to 1 Al"}, "top": {"eV_against_the_top_on_the_structures_mesh": 0.0, "parting_Ni1–C2_Å": 2.68, "bonded": "Ni to 4 Al; C to 1 Al (×3); N to 1 Al; O to 1 Al"}, "after": {"eV_against_the_top_on_the_structures_mesh": -0.04, "parting_Ni1–C2_Å": 3.2, "bonded": "Ni to 4 Al; C to 1 Al (×3); N to 1 Al; O to 1 Al"}}, "at_the_top": {"bonds_to_the_slab_Å": {"Ni1–Al(s)": [2.31, 2.41, 2.55, 2.55], "C2–Al(s)": [2.05], "C3–Al(s)": [2.22], "C9–Al(s)": [2.23], "N11–Al(s)": [1.85], "O12–Al(s)": [1.87]}, "own_bonds_Å": {"C2–C3": 1.44, "C3–C5": 1.45, "C5–C7": 1.4, "C2–C9": 1.45, "C7–C9": 1.44, "Ni1–N11": 1.93, "N11–O12": 1.4}, "bader_charge_e": -3.74, "bader_charges_e": {"Ni1": -0.68, "C2": -0.56, "C3": -0.43, "C5": -0.16, "C7": -0.11, "C9": -0.41, "N11": -0.78, "O12": -0.89}, "work_function_eV": {"clean": 4.22, "with_it": 4.35}, "largest_move_of_a_slab_atom_Å": 0.23, "wavenumbers_cm-1": "47i 94 116 135 164 168 178 206 223 246 304 351 419 528 560 615 641 705 769 812 818 831 869 955 969 1033 1077 1108 1251 1279 1338 1411 2989 3036 3101 3116", "structure_Å": "Ni1 0.00 0.00 1.37; C2 0.79 -2.54 1.73; C3 -0.13 -3.61 2.00; H4 -1.19 -3.40 2.25; C5 0.61 -4.77 2.45; H6 0.19 -5.71 2.81; C7 1.97 -4.43 2.48; H8 2.77 -5.06 2.84; C9 2.10 -3.06 2.03; H10 2.96 -2.42 2.27; N11 -1.84 -0.54 1.61; O12 -2.49 -1.78 1.75; Al(s) 2.12 0.68 0.13; Al(s) -1.89 0.06 -0.14; Al(s) 0.59 -1.66 -0.12; Al(s) -0.15 2.23 0.13; Al(s) -0.89 -3.99 -0.05; Al(s) 2.97 -3.25 -0.02; Al(s) -3.28 -2.32 0.14"}}, "doubts": ["Some of these results are doubtful; see the notes after them."], "notes_on_the_results": {"doubts": ["Ni(cyclo[CCHCHCHCH])(NO)* has a ring that lies on the slab, and holds its Ni by only one carbon, so it's well on the way to splitting."]}, "run_times": ["a search for a fragment's poses with the learned potential PET-MAD (96 atoms): 886 s on 16 vCPUs (AMD EPYC).", "a search for a step's saddles with the learned potential PET-MAD (96 atoms): 1,436 s on 16 vCPUs (AMD EPYC).", "rev-vdW-DF2 search for a saddle and its ends in our DFT code, with the learned potential PET-MAD choosing the steps, 2 runs (96 atoms): 447 to 2,991 s each on 16 vCPUs (Intel Xeon).", "rev-vdW-DF2 relaxation of a slab in our DFT code (84 atoms): 53 s on 16 vCPUs (Intel Xeon).", "rev-vdW-DF2 single point on a slab in our DFT code, with a search for lower electronic states, 3 runs (84 to 96 atoms): 25 to 516 s each on 16 vCPUs (AMD EPYC, Intel Xeon).", "r²SCAN+rVV10 single point on a slab in our DFT code, with a search for lower electronic states, 2 runs (84 to 96 atoms): 214 to 386 s each on 16 vCPUs (Intel Xeon).", "optB88-vdW single point on a slab in our DFT code, with a search for lower electronic states, 2 runs (84 to 96 atoms): 37 to 42 s each on 16 vCPUs (AMD EPYC).", "RPBE single point on a slab in our DFT code, with a search for lower electronic states, 2 runs (84 to 96 atoms): 49 to 58 s each on 16 vCPUs (AMD EPYC, Intel Xeon).", "searches for saddles and their ends with a learned potential, and not DFT (96 atoms): 30 s on one shared H100.", "rev-vdW-DF2 force constants of an adsorbate by finite differences in our DFT code, 2 runs (96 atoms): 383 to 1,128 s each on 16 vCPUs (AMD EPYC, Intel Xeon)."]}